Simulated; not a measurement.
{"formula": "Hg2MnF8", "space_group": "C2/m", "property": "effective masses", "method": {"name": "r²SCAN+U without spin–orbit coupling or phonons, as the bare bands' conductivity masses, averaged over each edge's carriers at 300 K", "program": "The DFT code and BoltzTraP2 26.3.1", "known_error": "We have no test on magnets, whose masses depend strongly on the functional and the U."}, "notes": ["A carrier's mass is the harmonic mean over directions.", "The distance to the next band is the least at one k-point, among the states within 0.1 eV of the edge.", "A density-of-states mass is that of one band with both spins which would hold as many carriers.", "Spin–orbit coupling on its heavy atoms can change the masses markedly.", "The moments are held in their order, which a real crystal may have lost at 300 K. Another order, even of nearly the same energy, can halve or double a heavy mass.", "Values are capped at 50 mₑ. A heavier mass is only rough, and the interpolation's noise can make it far too light.", "These masses can depend strongly on the U, and with the same U two codes differed by a quarter in one of our tests. Real carriers in such a crystal may hop as small polarons, which are left out.", "Coordinates of k are in the reciprocal axes of the conventional cell.", "The remaining notes are on the crystal's structure and ground state.", "In our tests on five chlorides and bromides, the gap in r²SCAN with a U was up to 1.5 eV too narrow. We have tested no fluoride, whose gap may be several eV too narrow.", "With spin–orbit coupling a gap in r²SCAN+U is usually too narrow, so it needn't be nearer the real one than the gap without.", "r²SCAN+U can choose the wrong magnetic order, or give one to a crystal that really has none."], "caution": "The crystal's structure or ground state is in some doubt; see the notes after the results.", "structure": {"cell": {"a": 9.293, "b": 7.35, "c": 4.551, "beta": 108.92}, "sites": [["Hg", "4i", 0.3384, 0, 0.6428], ["Mn", "2a", 0, 0, 0], ["F", "4i", 0.1182, 0, 0.7569], ["F", "4i", 0.4069, 0, 0.1968], ["F", "8j", 0.1246, 0.1719, 0.2431]], "relaxed_in": "r²SCAN+U (U = 1.7 eV on Mn)", "starting_structure": "a calculated one from the Alexandria database"}, "values": {"electron_mass_mₑ": 2.4, "electron_masses_by_direction_mₑ": {"at 2° from the normal to the bc plane": 1.5, "along b": 2.5, "at 2° from c": 4.7}, "electron_density_of_states_mass_mₑ": 4.4, "effective_density_of_conduction_states_at_300_K_per_cm3": 2.3e+20, "conduction_bottom_at": "zone-boundary point k = (0.5, 0.5, −0.5)", "distance_to_the_next_conduction_band_of_its_spin_eV": 0.01, "distance_to_the_conduction_bottom_of_the_other_spin_eV": 0.36, "hole_mass_mₑ": 2.6, "hole_masses_by_direction_mₑ": {"at 3° from c": 1.0, "at 3° from the normal to the bc plane": 7.2, "along b": "over 50"}, "hole_density_of_states_mass_mₑ": 10, "effective_density_of_valence_states_at_300_K_per_cm3": 8e+20, "valence_top_at": "near k = (0.69, 0, 0.36)", "distance_to_the_next_valence_band_of_its_spin_eV": 0.15, "distance_to_the_valence_top_of_the_other_spin_eV": 0.02}, "ground_state": {"method": "r²SCAN+U", "program": "dft", "energy_above_hull_meV_per_atom": 6, "magnetic_order": "ferromagnetic", "kind_of_order_is_decided_in_this_method": false}, "notes_on_the_results": {"notes": ["Holes, whose edge lies at a point near k = (0.69, 0, 0.36): 1.00 mₑ at 3° from c, 7.24 at 3° from the normal to the bc plane and 440 along b, with a harmonic mean of 2.62. Their density-of-states mass, that of one band with both spins which would hold as many carriers as all their valleys do, is 10.0 mₑ. At the edge's own wavevector, the next band of its spin lies 0.52 eV lower. Among the states within 0.1 eV of the edge, that vertical distance falls to about 0.15 eV. The other spin's edge lies about 0.02 eV lower.", "The remaining notes are on the crystal's structure and ground state.", "The magnetic order is undecided, since the lowest states are too close to rank with confidence."]}, "run_times": {"this_property": ["r²SCAN+U single point with band energies, 6 runs (11 atoms, 256 k-points, spin-polarised): from 13 s (bands at 1 k-point) to 44 s (bands at 320 k-points) on 16 vCPUs (Intel Xeon), summing to 2.8 min.", "BoltzTraP2, band interpolation and Boltzmann transport (11 atoms, 7 bands, 635 irreducible k-points): 11 s on 4 vCPUs (AMD EPYC).", "Together these used 45 vCPU-minutes."]}}